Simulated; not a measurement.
{"kind": "a ferroelectric domain wall in a random alloy", "material": "Zn₀.₇₅₀Mg₀.₂₅₀O", "phase": "wurtzite (P6₃mc), whose non-polar parent has flat hexagonal layers. That phase is assumed, and needn't be the stable one, nor switch in practice", "condition": "on its own relaxed lattice", "wall": "180° wall on (10-10), the zigzag inversion boundary IDB*", "method": "Plane-wave PAW DFT at 0 K, with no applied field and no zero-point energy, in the DFT code, whose builds are named with the runs below. The main method is r²SCAN+rVV10, on whose forces the structures were relaxed. The periodic cell has 216 sites and two walls, and is 25 Å long. It holds one random arrangement (number 1), with the guests spread evenly over the planes, and its lattice is the single domain's, relaxed in the host's shape. The wall's energy is the mean of four walls, from two cells in which the domains have changed places, so that the alloy's local preference for either domain cancels. One wall was then put at four places, 2.8 Å apart, which climbing elastic bands join, with the wall held flat, so that all the rows of atoms in one plane reverse together. A wall that moves row by row meets lower barriers. The learned potential PET-MAD proposed starts and steps. It relaxed 6 shaken copies of each single domain, 11 of each place of the wall and several starting paths for each band, and DFT tried the lowest. A copy of a single domain in which a row had reversed wasn't counted, though in a rich alloy one can be lower. The values in r²SCAN, PBEsol, LDA and HSE06 are single points on the main method's structures, stretched as each one's lattice of the pure host is, which tend to agree better than separate relaxations would. In a rich alloy the pure host's stretch leaves the other methods under stress. The DFT code's energies are on a shifted 2×2×1 k-mesh, at a cutoff of 540 eV (510 in HSE06). Its search for lower electronic states was on for each of those points, which were closed shells, without spin.", "numerical_checks": "One arrangement in a small cell is only a sample. Along one series of AlScN the wall's energy strayed from a smooth trend by up to about 20%. Barriers hold only for the cell that is named, since in AlN eight lone defects' effects on one changed by 100% of their mean size, on average, in a cell of twice the area.", "series": ["The 180° wall on (10-10), the zigzag inversion boundary IDB*, in ZnO alloyed with Mg, in arrangement 1, changing the share of its Zn that is replaced", "The 180° wall on (10-10), the zigzag inversion boundary IDB*, in ZnO with about 25% of its Zn replaced, in arrangement 1, changing the guests"], "lab_check": "No measured barrier or binding energy was found, nor any directly measured wall energy, so those are unchecked. The main method met five of six marks on walls' structure and gap, which were set beforehand. At GaN's (10-10) wall one domain's Ga layers lie 7.5 pm along c from the other's N layers, against a measured 8 ± 1 (7% less), and the wall expands by 4.7 pm, against 0 ± 4, which is the miss (1.7% of the planes' spacing; Labat et al., doi:10.1021/acsnano.5b03857). That plane is lower than (11-20), as is seen. The gap there is unchanged within 0.4%, where luminescence suggests a fall of 0.55% (arXiv:1607.04036). That met its mark only barely, so small changes of a gap shouldn't be trusted. In GaN with 31% Sc, the steps between facing columns are 2% larger for the metals, and 15% smaller for N, than those imaged in a film that its authors modelled at that share (arXiv:2312.08645).", "wall_energy_mJ_per_m2": {"r²SCAN+rVV10": 174, "r²SCAN": 159, "PBEsol": 155, "LDA": 177, "HSE06": 140}, "mean_barrier_of_the_three_steps_in_both_directions_mJ_per_m2": {"r²SCAN+rVV10": 220, "r²SCAN": 216, "PBEsol": 211, "LDA": 235, "HSE06": 215}, "agreement": "The methods agree on the sign of the wall's energy, and span 21% of the largest value. The methods agree on the sign of the mean barrier to one step of the wall, and span 10% of the largest value.", "frame": "The wall lies in the xy plane, with the domain A above it and B below, and a step moves it upwards, so that B grows. From the non-polar parent, A's cations are shifted against its anions towards +x, and B's towards −x, and at a 90° wall both towards +z as well. A row is a line of atoms along x.", "steps": [{"band": 1, "cations_in_the_rows_that_reverse": {"Zn": 9, "Mg": 3}, "barrier_upwards_and_downwards_eV": {"r²SCAN+rVV10": [1.386, 1.366], "r²SCAN": [1.369, 1.349], "PBEsol": [1.326, 1.312], "LDA": [1.441, 1.432], "HSE06": [1.366, 1.348]}}, {"band": 2, "cations_in_the_rows_that_reverse": {"Zn": 9, "Mg": 3}, "barrier_upwards_and_downwards_eV": {"r²SCAN+rVV10": [1.352, 1.351], "r²SCAN": [1.337, 1.336], "PBEsol": [1.296, 1.294], "LDA": [1.412, 1.41], "HSE06": [1.343, 1.343]}}, {"band": 3, "cations_in_the_rows_that_reverse": {"Zn": 9, "Mg": 3}, "barrier_upwards_and_downwards_eV": {"r²SCAN+rVV10": [1.397, 1.421], "r²SCAN": [1.378, 1.402], "PBEsol": [1.348, 1.375], "LDA": [1.468, 1.497], "HSE06": [1.375, 1.4]}}], "in_r²SCAN+rVV10": {"lattice_Å": {"a": 3.235, "c": 5.17}, "shift_between_the_domains_as_a_share_of_the_pure_host's": 0.976, "wall's_area_in_the_cell_Å2": 100.3, "pure_host's_wall_energy_mJ_per_m2": 185, "bonds_and_charges": {"about": "An ion's neighbours are the counter-ions within 1.27 times the mean of its three shortest bonds.", "in_a_single_domain": {"Zn": {"ions_by_number_of_neighbours": {"4": 81}, "shortest_mean_longest_bond_Å": [1.959, 1.97, 1.984], "least_and_most_Bader_charge": [1.27, 1.29]}, "O": {"least_and_most_Bader_charge": [-1.6, -1.29]}, "Mg": {"ions_by_number_of_neighbours": {"4": 27}, "shortest_mean_longest_bond_Å": [1.951, 1.959, 1.971], "least_and_most_Bader_charge": [1.73, 1.74]}}, "within_2.9_Å_of_the_walls": {"Zn": {"ions_by_number_of_neighbours": {"4": 36}, "shortest_mean_longest_bond_Å": [1.941, 1.968, 2.041], "least_and_most_Bader_charge": [1.27, 1.29]}, "O": {"least_and_most_Bader_charge": [-1.5, -1.29]}, "Mg": {"ions_by_number_of_neighbours": {"4": 12}, "shortest_mean_longest_bond_Å": [1.938, 1.957, 2.002], "least_and_most_Bader_charge": [1.73, 1.74]}}}}, "gap_on_the_k-mesh,_which_misses_Γ,_in_a_single_domain_and_with_the_walls_eV": {"r²SCAN+rVV10": [2.49, 2.5], "HSE06": [3.72, 3.73]}, "structure_in_r²SCAN+rVV10": {"about": "The atoms within 2.9 Å of the plane where the domains were joined, in Å.", "cell": [[10.34, 0.0, 0.0], [0.0, 9.704, 0.0], [0.002, 1.624, 25.334]], "atoms": ["Zn -0.268 6.445 -1.890", "O 2.922 6.471 -1.906", "Zn -0.267 0.001 -1.898", "O 2.947 -0.007 -1.886", "Zn -0.250 3.252 -1.884", "O 2.931 3.231 -1.887", "Zn 4.902 6.494 -1.871", "O 8.098 6.460 -1.894", "Mg 4.912 0.005 -1.877", "O 8.092 -0.007 -1.903", "Zn 4.909 3.217 -1.879", "O 8.109 3.247 -1.904", "Zn 2.327 8.077 -0.986", "O 0.287 8.080 -0.960", "Zn 2.330 1.612 -0.990", "O 0.300 1.618 -0.974", "Mg 2.378 4.856 -0.964", "O 0.380 4.853 -0.966", "Mg 7.538 8.081 -0.970", "O 5.542 8.102 -0.979", "Zn 7.546 1.624 -0.996", "O 5.517 1.610 -0.968", "Zn 7.496 4.846 -0.987", "O 5.455 4.853 -0.966", "Zn 0.375 8.074 1.011", "O 2.401 8.090 0.976", "Mg 0.361 1.620 0.980", "O 2.356 1.601 0.983", "Zn 0.403 4.859 1.008", "O 2.434 4.853 0.988", "Zn 5.573 8.092 0.991", "O 7.600 8.071 0.983", "Zn 5.583 1.616 0.989", "O 7.621 1.613 0.974", "Zn 5.528 4.838 0.996", "O 7.557 4.854 0.974", "Mg 2.993 9.705 1.885", "O -0.183 9.705 1.916", "Zn 2.986 3.210 1.879", "O -0.194 3.240 1.906", "Zn 2.999 6.479 1.896", "O -0.223 6.459 1.917", "Zn 8.173 9.687 1.903", "O 4.957 9.707 1.898", "Zn 8.169 3.250 1.895", "O 4.969 3.216 1.910", "Mg 8.152 6.453 1.903", "O 4.985 6.475 1.912"]}, "run_times": ["r²SCAN+rVV10 relaxation of the unit cell, with starts or steps proposed by the learned potential PET-MAD, and its Berry phases (4 atoms): 22 s on 8 vCPUs (AMD EPYC).", "r²SCAN+rVV10 relaxations and elastic bands of a clean wall in the DFT code, with starts or steps proposed by the learned potential PET-MAD (36 atoms): 310 s on 8 vCPUs (AMD EPYC).", "r²SCAN+rVV10 single points, with a search for lower electronic states (36 atoms): 49 s on 8 vCPUs (AMD EPYC).", "r²SCAN+rVV10 relaxations of the alloy's two single domains, in the DFT code, with starts or steps proposed by the learned potential PET-MAD (216 atoms): 200 s on 16 vCPUs (AMD EPYC).", "r²SCAN+rVV10 relaxations of the alloy with the wall at one place, in the DFT code, with starts or steps proposed by the learned potential PET-MAD, 5 runs (216 atoms): 135 to 229 s each on 16 vCPUs (AMD EPYC).", "r²SCAN+rVV10 elastic bands of one step of the wall, in the DFT code, with starts or steps proposed by the learned potential PET-MAD, 3 runs (216 atoms): 983 to 1,159 s each on 16 vCPUs (AMD EPYC).", "r²SCAN+rVV10 single points, with a search for lower electronic states (216 atoms): 580 s on 16 vCPUs (AMD EPYC).", "r²SCAN relaxation of the unit cell, with starts or steps proposed by the learned potential PET-MAD, and its Berry phases (4 atoms): 23 s on 8 vCPUs (AMD EPYC).", "r²SCAN single points, with a search for lower electronic states (216 atoms): 416 s on 16 vCPUs (AMD EPYC).", "PBEsol relaxation of the unit cell, with starts or steps proposed by the learned potential PET-MAD, and its Berry phases (4 atoms): 19 s on 8 vCPUs (AMD EPYC).", "PBEsol single points, with a search for lower electronic states (216 atoms): 357 s on 16 vCPUs (AMD EPYC).", "LDA relaxation of the unit cell, with starts or steps proposed by the learned potential PET-MAD, and its Berry phases (4 atoms): 22 s on 8 vCPUs (AMD EPYC).", "LDA single points, with a search for lower electronic states (216 atoms): 349 s on 16 vCPUs (AMD EPYC).", "HSE06 relaxation of the unit cell, with starts or steps proposed by the learned potential PET-MAD (4 atoms): 25 s on 8 vCPUs (AMD EPYC).", "HSE06 single points, with a search for lower electronic states (216 atoms): 222 s on one H200."]}